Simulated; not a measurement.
{"series": "Guests making the same hops into vacancies of amorphous W₅₀Si₂₀N₃₀, in which only the guest changes", "guest": "Zn", "host": "amorphous W₅₀Si₂₀N₃₀", "what": "One Zn atom on a site of W, hopping into a vacancy of that site's element beside it. A real glass needn't diffuse by vacancies, which can close up, above all when it's warm.", "method": "Plane-wave PAW DFT in our DFT code, in neutral cells at the host's own lattice, with a Gaussian smearing of 0.1 eV and no vibrational terms. r²SCAN relaxed the atoms to about 0.025 eV/Å, and ran climbing-image elastic bands to 0.06, at the one k-point (¼, ¼, ¼) and without the program's default test that a top has only one unstable direction. Its energies are single points with a search for lower electronic states, on a shifted 2×2×2 mesh, with a smooth cutoff centred on 510 eV, and are extrapolated to no smearing. PBEsol and RPBE have the same structures, scaled to the host's volume in that functional, with no relaxation or search of their own, so a very low barrier can come out negative. They start from r²SCAN's state, or for a foreign guest from V to Ni afresh, with a moment on it.", "search": "The learned potential PET-MAD-S 1.6 tried 24 random vacancies, each with up to three of its nearest like atoms. 24 stayed open at both ends of a hop with a barrier, and each took its easiest such hop. r²SCAN ran 12 of them for the host's own atom, and these are among those that it confirmed. So they aren't a fair sample of all its sites, and probably favour that atom over a guest. A guest starts from that atom's band. The potential also relaxed three bowed paths for it, and r²SCAN ran the lowest that went another way, if that was about as low. Other neighbours' hops, and the vacancy's way back round the guest, weren't tried.", "definitions": "The substitution energy is that of exchanging a host atom for the guest, with both elements as reservoirs. It and the binding count from any lower state to which the host relaxed once its atom was put back (host_settled_by_eV). A vacancy's formation energy is against its own element too. The binding is positive where the guest makes the vacancy cheaper to form. The barrier is the path's top over its start. The activation over the host's own atom is the guest's barrier, less that atom's on the same hop and less the binding. An element's reference is its crystal, relaxed in each functional: hexagonal close-packed Zn; body-centred cubic W. A rate is (kT/h) exp(−barrier/kT), with that prefactor assumed, for a guest that is already at the start. It ignores the hop back, and so is no rate of diffusion. Neighbours lie within 0.45 Å of the sum of the two covalent radii. Charges and volumes are Bader's, and are null where the program warned of unstable basins at or beside the guest, and for Be, whose charges proved erratic. Moments are Hirshfeld's, and in a host that is otherwise no magnet a small one on the cell alone may be an artefact. atoms_near lists those within 3.6 Å of the guest, by their x, y and z from it in Å. band is at the one k-point, and gives each image's distance of the guest from its start in Å, and its energy in eV. Of the other bands, an unfinished one was usually stopped as too high, so its top is no saddle, and one to no well ends under 0.05 eV below its top. band's_warnings are the program's own codes. estimated_change_at_a_relaxed_volume_eV comes from the pressures and the bulk modulus, and isn't included in any value.", "lab_check": "This sort of host hasn't been checked. In metallic glasses, changes between guests in the main method's mean activation over the host's own atom missed those in measured activation energies of diffusion by 105% of their size.", "known_errors": "Sites differ, and one guest's barriers in one host scatter by a median 60% of their mean. A missed path leaves a barrier too high. Twice as many bowed paths from another seed moved 48 barriers by a mean of 0.000 eV (0.0% of their mean size). Going from the one k-point to the mesh moved 1309 barriers of voids and vacancies by a mean of 0.05 eV (5% of their mean size), and a 3×3×3 mesh then moved 16 voids' barriers by a mean of 0.02 eV (1% of their mean size). VASP's r²SCAN, on the same structures, differed from 23 barriers by a mean of 0.005 eV (0.5% of their mean size). The test of a top's order left 13 voids' barriers unchanged, 12 of them in metallic glasses. Three more, in trial cells of nitrides, gave no comparison, as the repeat found a lower start. No larger cell was tried.", "note": "These cells have only 0.4 to 0.9 N beside each Si, against 2.2 to 3.2 in our W–Si–N glasses with more N. So fast a quench may leave too few Si–N bonds, and the effect on these values is untested.", "the_host": {"cells": "3 periodic cells with no surface, chosen from four or five for a low energy and no strong Bragg peak, though so small a cell can be partly ordered or demixed. Learned potentials quenched them from the melt (NEP89, under 1 GPa, at about 8 and 30 K/ps; PET-MAD-S 1.6 at about 200 K/ps), with springs to keep hot anions from pairing. The learned PET-MAD-S 1.6 annealed each briefly and kept whichever of 340 or more local disturbances, swaps of unlike atoms among them, lowered it, and r²SCAN relaxed it to about zero stress. Such a glass can still settle further, and a deposited film can be more porous, less pure or crystalline.", "atoms_in_a_cell": {"N": 33, "Si": 22, "W": 55}, "in_r²SCAN_without_spin": {"density_g_cm3": 13.04, "one_cell's_rough_bulk_modulus_GPa": 250, "states_at_the_Fermi_level_per_eV_and_atom": 0.35, "mean_Bader_charges_e": {"N": -1.6, "Si": 0.22, "W": 0.87}}}, "over_the_hops": {"on_W_sites": {"substitution_energy_eV": {"count": 4, "mean": {"r²SCAN": 1.04, "PBEsol": 1.15, "RPBE": 1.03}, "r²SCAN's_range": [0.78, 1.4], "r²SCAN's_standard_error": 0.14, "methods'_agreement_beyond_0.05_eV": {"on_each_member's_sign": {"agree": 4, "disagree": 0}, "on_each_pair's_order": {"agree": 3, "disagree": 0, "too_close_to_tell": 3}}}, "binding_to_the_vacancy_eV": {"count": 2, "mean": {"r²SCAN": 0.27, "PBEsol": 0.21, "RPBE": 0.27}, "r²SCAN's_range": [0.21, 0.33], "r²SCAN's_standard_error": 0.06, "methods'_agreement_beyond_0.05_eV": {"on_each_member's_sign": {"agree": 2, "disagree": 0}, "on_each_pair's_order": {"agree": 1, "disagree": 0}}}, "barrier_eV": {"count": 2, "mean": {"r²SCAN": 0.34, "PBEsol": 0.22, "RPBE": 0.32}, "r²SCAN's_range": [0.07, 0.61], "r²SCAN's_standard_error": 0.27, "methods'_agreement_beyond_0.05_eV": {"on_each_member's_sign": {"agree": 1, "disagree": 0, "too_close_to_tell": 1}, "on_each_pair's_order": {"agree": 1, "disagree": 0}}}, "activation_over_the_host's_own_atom_eV": {"count": 2, "mean": {"r²SCAN": -1.8, "PBEsol": -1.86, "RPBE": -1.72}, "r²SCAN's_range": [-1.88, -1.72], "r²SCAN's_standard_error": 0.08, "methods'_agreement_beyond_0.05_eV": {"on_each_member's_sign": {"agree": 2, "disagree": 0}, "on_each_pair's_order": {"agree": 0, "disagree": 1}}}}}, "hops": [{"hop": 1, "cell": 1, "between_sites_of": "W", "no_barrier": "The guest hardly rests at its start, as its path rises by under 0.05 eV, on the band or in the single points.", "no_binding": "The guest's places with and without the vacancy are 1.5 Å apart, so the difference between two sites might count as binding.", "doubts": ["At the start, the guest lies over 1 Å from its place in the hop of the host's own atom.", "Some of these results are doubtful; see the notes after them."], "substitution_energy_eV": {"r²SCAN": 1.08, "PBEsol": 1.08, "RPBE": 0.98}, "barrier_of_the_host's_own_atom_eV": {"r²SCAN": 0.62, "PBEsol": 0.72, "RPBE": 0.6}, "vacancy's_formation_energy_with_no_guest_eV": {"r²SCAN": 0.87, "PBEsol": 1.11, "RPBE": 0.58}, "host_settled_by_eV": {"r²SCAN": 1.08}, "in_r²SCAN": {"with_no_vacancy": {"distance_from_the_site_Å": 0.4, "neighbours": {"N": {"count": 2, "shortest_Å": 2.09, "mean_Å": 2.1}, "Si": {"count": 1, "shortest_Å": 2.49, "mean_Å": 2.49}, "W": {"count": 5, "shortest_Å": 2.55, "mean_Å": 2.89}}, "charge_e": 0.52, "volume_Å³": 11.5, "moment_μB": 0.0}, "at_the_start": {"neighbours": {"N": {"count": 2, "shortest_Å": 2.07, "mean_Å": 2.17}, "W": {"count": 6, "shortest_Å": 2.8, "mean_Å": 3.01}}, "charge_e": 0.63, "volume_Å³": 14.0, "moment_μB": 0.0}}, "notes_on_the_results": {"doubts": ["The host settled by 1.1 eV around this guest, so its cell is no longer quite the one that other guests met."]}}, {"hop": 2, "cell": 2, "between_sites_of": "W", "barrier_eV": {"r²SCAN": 0.61, "PBEsol": 0.38, "RPBE": 0.59}, "end_over_start_eV": {"r²SCAN": -0.55, "PBEsol": -0.8, "RPBE": -0.41}, "substitution_energy_eV": {"r²SCAN": 1.4, "PBEsol": 1.45, "RPBE": 1.37}, "binding_to_the_vacancy_eV": {"r²SCAN": 0.33, "PBEsol": 0.28, "RPBE": 0.32}, "activation_over_the_host's_own_atom_eV": {"r²SCAN": -1.88, "PBEsol": -1.82, "RPBE": -1.82}, "barrier_of_the_host's_own_atom_eV": {"r²SCAN": 2.16, "PBEsol": 1.92, "RPBE": 2.09}, "vacancy's_formation_energy_with_no_guest_eV": {"r²SCAN": 1.07, "PBEsol": 1.34, "RPBE": 0.92}, "log10_of_the_hop's_rate_per_s": {"100 °C": {"r²SCAN": 4.6, "PBEsol": 7.8, "RPBE": 4.9, "spread": 3.2}, "400 °C": {"r²SCAN": 8.6, "PBEsol": 10.3, "RPBE": 8.7, "spread": 1.7}}, "in_r²SCAN": {"with_no_vacancy": {"distance_from_the_site_Å": 0.4, "neighbours": {"N": {"count": 1, "shortest_Å": 1.96, "mean_Å": 1.96}, "Si": {"count": 3, "shortest_Å": 2.49, "mean_Å": 2.57}, "W": {"count": 5, "shortest_Å": 2.6, "mean_Å": 2.85}}, "charge_e": 0.31, "volume_Å³": 11.8, "moment_μB": 0.0}, "at_the_start": {"neighbours": {"N": {"count": 1, "shortest_Å": 1.98, "mean_Å": 1.98}, "Si": {"count": 3, "shortest_Å": 2.51, "mean_Å": 2.58}, "W": {"count": 5, "shortest_Å": 2.7, "mean_Å": 2.92}}, "charge_e": 0.41, "volume_Å³": 12.3, "moment_μB": 0.0, "atoms_near": "N 1.69 1.00 -0.23; Si -0.57 -1.01 -2.23; Si -0.95 -2.34 0.47; Si -2.19 1.09 1.08; W 1.11 -1.43 1.99; W -2.61 -0.54 -0.76; W -0.19 1.34 2.60; W 1.27 -2.43 -1.15; Si 2.56 0.76 -1.70; W 1.30 2.94 0.08; N 2.54 -1.03 -1.80; W 2.60 0.96 1.82; Si -1.06 3.08 0.85; W -2.13 -0.92 2.46; W -2.34 2.42 -1.22"}, "at_the_top": {"neighbours": {"N": {"count": 1, "shortest_Å": 2.0, "mean_Å": 2.0}, "Si": {"count": 2, "shortest_Å": 2.47, "mean_Å": 2.51}, "W": {"count": 3, "shortest_Å": 2.7, "mean_Å": 2.79}}, "charge_e": 0.55, "volume_Å³": 12.6, "moment_μB": 0.0, "atoms_near": "N 1.82 0.02 0.84; Si -0.44 -2.09 -1.23; Si -1.71 0.09 1.89; W -2.23 1.50 -0.31; N -1.62 0.65 -2.10; Si 2.73 -0.31 -0.63; W 1.57 2.07 1.11; W -2.48 -1.41 0.12; Si -0.81 2.22 1.80; W -0.13 3.25 -0.58; Si -0.76 -3.06 1.32; N 2.62 -2.09 -0.79; W 1.59 -1.72 -2.65"}, "moving_most_across_the_top": "Si, 2.6 Å from the guest", "at_the_end": {"neighbours": {"N": {"count": 1, "shortest_Å": 2.22, "mean_Å": 2.22}, "W": {"count": 9, "shortest_Å": 2.58, "mean_Å": 2.92}}, "charge_e": 0.4, "volume_Å³": 12.1, "moment_μB": 0.0}, "jump_Å": 3.48, "neighbours_left_behind": 8, "other_atoms_that_moved_over_1_Å": ["Si 2.6"], "band": [[0.0, 0.0], [0.3, 0.1], [1.1, 0.36], [1.3, 0.64], [1.8, 0.45], [2.4, 0.08], [3.1, -0.37], [3.4, -0.6], [3.5, -0.72]], "moved_with_spin": false, "rise_in_the_cell's_pressure_from_start_to_top_GPa": -0.95, "estimated_change_at_a_relaxed_volume_eV": {"barrier": -0.03}}, "notes_on_the_results": {"doubts": ["At the end, a host atom lies over 1 Å from its place in the hop of the host's own atom."]}}, {"hop": 3, "cell": 2, "between_sites_of": "W", "no_barrier": "The guest hardly rests at its start, as its path rises by under 0.05 eV, on the band or in the single points.", "no_binding": "The pair falls from its start with hardly any barrier, so that is no resting place.", "substitution_energy_eV": {"r²SCAN": 0.78, "PBEsol": 1.03, "RPBE": 0.86}, "barrier_of_the_host's_own_atom_eV": {"r²SCAN": 0.49, "PBEsol": 0.6, "RPBE": 0.44}, "in_r²SCAN": {"with_no_vacancy": {"distance_from_the_site_Å": 0.5, "neighbours": {"N": {"count": 4, "shortest_Å": 1.93, "mean_Å": 2.09}, "W": {"count": 6, "shortest_Å": 2.86, "mean_Å": 2.98}}, "charge_e": 1.05, "volume_Å³": 10.1, "moment_μB": 0.0}, "at_the_start": {"neighbours": {"N": {"count": 3, "shortest_Å": 1.88, "mean_Å": 2.01}, "W": {"count": 5, "shortest_Å": 2.9, "mean_Å": 3.02}}, "charge_e": 1.04, "volume_Å³": 11.2, "moment_μB": 0.0, "atoms_near": "N 1.31 -1.33 0.27; N -1.42 1.23 0.49; N -0.21 0.10 -2.18; N -1.28 -2.10 -0.05; W 1.30 1.46 -2.14; W -1.57 0.74 2.44; W -0.24 2.87 0.80; W -1.37 -1.62 -2.17; W 0.55 -3.10 0.25; N 2.83 0.43 -1.43; N 0.48 -2.73 -1.78; W 3.21 -1.01 0.03; Si 0.76 1.83 2.87; W -1.81 -2.41 1.92; W -3.38 1.21 0.19"}}}, {"hop": 4, "cell": 3, "between_sites_of": "W", "barrier_eV": {"r²SCAN": 0.07, "PBEsol": 0.06, "RPBE": 0.04}, "end_over_start_eV": {"r²SCAN": -0.66, "PBEsol": -0.59, "RPBE": -0.64}, "substitution_energy_eV": {"r²SCAN": 0.89, "PBEsol": 1.04, "RPBE": 0.93}, "binding_to_the_vacancy_eV": {"r²SCAN": 0.21, "PBEsol": 0.14, "RPBE": 0.22}, "activation_over_the_host's_own_atom_eV": {"r²SCAN": -1.72, "PBEsol": -1.9, "RPBE": -1.62}, "barrier_of_the_host's_own_atom_eV": {"r²SCAN": 1.58, "PBEsol": 1.82, "RPBE": 1.44}, "vacancy's_formation_energy_with_no_guest_eV": {"PBEsol": 1.72, "RPBE": 1.43}, "log10_of_the_hop's_rate_per_s": {"100 °C": {"r²SCAN": 12.0, "PBEsol": 12.1, "RPBE": 12.3, "spread": 0.3}, "400 °C": {"r²SCAN": 12.6, "PBEsol": 12.7, "RPBE": 12.8, "spread": 0.2}}, "in_r²SCAN": {"with_no_vacancy": {"distance_from_the_site_Å": 0.3, "neighbours": {"N": {"count": 1, "shortest_Å": 2.04, "mean_Å": 2.04}, "Si": {"count": 3, "shortest_Å": 2.48, "mean_Å": 2.52}, "W": {"count": 7, "shortest_Å": 2.76, "mean_Å": 3.05}}, "charge_e": 0.48, "volume_Å³": 11.8, "moment_μB": 0.0}, "at_the_start": {"neighbours": {"N": {"count": 1, "shortest_Å": 2.11, "mean_Å": 2.11}, "Si": {"count": 3, "shortest_Å": 2.48, "mean_Å": 2.57}, "W": {"count": 5, "shortest_Å": 2.79, "mean_Å": 2.97}}, "charge_e": 0.42, "volume_Å³": 12.8, "moment_μB": 0.0, "atoms_near": "N -0.16 -0.50 -2.05; Si -1.34 0.48 2.03; Si -2.50 0.55 -0.46; Si 1.44 2.10 -0.60; N 1.52 -2.05 0.57; W 2.64 -0.31 0.87; W 1.68 0.19 -2.23; W -2.37 -1.60 0.87; W 0.53 -1.35 2.66; W -0.22 -3.19 0.41; N -2.16 1.10 -2.16; W -2.09 2.62 0.89; W -0.24 -2.35 -2.59"}, "at_the_top": {"neighbours": {"N": {"count": 1, "shortest_Å": 2.35, "mean_Å": 2.35}, "Si": {"count": 3, "shortest_Å": 2.44, "mean_Å": 2.54}, "W": {"count": 5, "shortest_Å": 2.73, "mean_Å": 3.02}}, "charge_e": 0.32, "volume_Å³": 13.8, "moment_μB": 0.0, "atoms_near": "N -0.30 -0.89 -2.16; Si -1.47 0.07 1.95; Si 1.26 1.88 -1.11; Si -2.58 0.16 -0.61; W 2.53 -0.71 0.74; W 1.53 -0.20 -2.38; N 1.40 -2.43 0.47; W 0.41 -1.72 2.52; W -2.17 2.20 0.79; W -2.50 -1.99 0.75; N -2.29 0.72 -2.30; W -0.34 -3.54 0.28"}, "moving_most_across_the_top": "the guest", "at_the_end": {"neighbours": {"Si": {"count": 1, "shortest_Å": 2.34, "mean_Å": 2.34}, "W": {"count": 6, "shortest_Å": 2.59, "mean_Å": 2.83}}, "charge_e": 0.02, "volume_Å³": 15.3, "moment_μB": 0.0}, "jump_Å": 2.19, "neighbours_left_behind": 6, "other_atoms_that_moved_over_1_Å": [], "band": [[0.0, 0.0], [0.1, 0.01], [0.3, 0.04], [0.4, 0.05], [0.6, 0.04], [0.9, -0.09], [1.2, -0.27], [1.5, -0.48], [1.8, -0.64], [2.0, -0.71], [2.2, -0.73]], "moved_with_spin": false, "rise_in_the_cell's_pressure_from_start_to_top_GPa": -0.01, "estimated_change_at_a_relaxed_volume_eV": {"barrier": 0.0}}, "notes_on_the_results": {"doubts": ["At the end, a host atom lies over 1 Å from its place in the hop of the host's own atom."]}}], "run_times": ["r²SCAN relaxations and elastic bands in our DFT code, for a hop into a vacancy, 4 runs (109 atoms): 31 to 70 s each on one H200.", "searches for lower electronic states, and single points in r²SCAN, PBEsol and RPBE, in our DFT code, 4 runs (109 atoms): 2,200 to 2,543 s each on 16 vCPUs (AMD EPYC).", "a search for paths on the learned potential PET-MAD-S 1.6, 4 runs (109 atoms): 51 to 548 s each on 4 vCPUs (AMD EPYC, Intel Xeon).", "r²SCAN relaxations and elastic bands in our DFT code, for a hop into a vacancy, 4 runs (109 atoms): 33 to 64 s each on one H100.", "searches for lower electronic states, and single points in r²SCAN, PBEsol and RPBE, in our DFT code, 9 runs (109 to 110 atoms): 28 to 101 s each on one H100.", "r²SCAN relaxations in our DFT code, of a guest on the host's site, 4 runs (110 atoms): 134 to 263 s each on 8 vCPUs (AMD EPYC 9755).", "r²SCAN relaxation of an element's crystal in our DFT code, 2 runs (1 to 2 atoms): 9 s each on 8 vCPUs (AMD EPYC).", "PBEsol relaxation of an element's crystal in our DFT code, 2 runs (1 to 2 atoms): 6 to 7 s each on 8 vCPUs (AMD EPYC).", "RPBE relaxation of an element's crystal in our DFT code, 2 runs (1 to 2 atoms): 7 to 8 s each on 8 vCPUs (AMD EPYC).", "searches for lower electronic states, and single points in r²SCAN, PBEsol and RPBE, in our DFT code, 3 runs (110 atoms): 29 to 40 s each on one H200."]}